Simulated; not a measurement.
{"formula": "SrCaP2", "space_group": "P-62m", "property": "point defect", "of": {"defect": "C on P's site", "site": ["P", "4h", "1/3", "2/3", 0.3093]}, "method": {"name": "r²SCAN+rVV10 supercell at one k-point, searched from several starting structures in PBEsol, corrected for its size, and set against HSE06's band edges", "program": "VASP 6.6.1, with our DFT code for the band edges and the permittivity, and pydefect 0.10.1 for the correction", "known_error": "Twenty-four acceptors' levels were 0.26 eV from measured ones on average, and mostly too deep; formation energies were 0.5 eV off for Schottky and Frenkel pairs, nearly all in halides, and a like calculation of neutral oxygen vacancies was 0.8 eV off."}, "notes": ["Charges from +3 to −1 were calculated, in a supercell of 48 atoms whose images lie 9.8 Å apart. There, at one mean-value k-point, away from Γ, VASP relaxed 16 defect structures with PBEsol, and then, with r²SCAN+rVV10, the best at each charge that the defect held. A relaxation stops, often at its first step in the second functional, once it is predicted to gain under 4 meV more in the first or 8 meV in the second, and that gain is counted. One that runs out of steps may have up to 50 meV left. The size correction (after Kumagai and Oba) uses a static permittivity of 9.7 to 14.4 by axis. Of two sites it is on the one that is lowest at a charge of −1, by 0.15 eV in PBEsol. Its other charges were started only there, and on another site its levels may differ."], "caution": "Some of these results are doubtful; see the notes after them.", "structure": {"cell": {"a": 7.794, "c": 5.924}, "sites": [["Sr", "3f", 0.3618, 0, 0], ["Ca", "3g", 0.6927, 0, 0.5], ["P", "2e", 0, 0, 0.194], ["P", "4h", "1/3", "2/3", 0.3093]], "relaxed_in": "r²SCAN+rVV10", "starting_structure": "a calculated one, made by putting other elements into a structure from the Materials Project or the Crystallography Open Database and relaxing it with the learned potential PET-OMat"}, "values": {"host_band_gap_eV": 1.14, "stable_charges": [1, 0, -1], "transition_levels": [{"charges": "+1/0", "above_valence_band_eV": 0.49, "below_conduction_band_eV": 0.64}, {"charges": "0/-1", "above_valence_band_eV": 0.97, "below_conduction_band_eV": 0.17}], "formation_energy_with_fermi_level_at_valence_band_top_eV": {"+1": 2.65, "0": 3.15, "-1": 4.12}, "formation_energy_with_fermi_level_in_mid_gap_eV": 3.15, "growth_for_these_energies": {"favours_the_defect": "most", "chemical_potentials_from_elements_at_0_K_eV": {"C": 0.0, "P": -0.78}, "in_equilibrium_with": ["elemental C", "solid SrP from the Materials Project", "solid Sr₂Ca₃P₄ (structure by analogy)"]}, "unpaired_electrons": {"+1": 2, "0": 1, "-1": 0}, "capture_of_a_carrier": {"charge_before": -1, "captures": "hole", "zero_phonon_line_eV": 0.97, "relaxation_energy_eV": 0.35, "mean_phonon_energy_meV": 35, "huang_rhys_factor": 10.1, "classical_barrier_to_nonradiative_capture_eV": 0.27, "emission_peak_if_radiative_eV": 0.62, "emission_width_at_300_K_eV": 0.34}}, "ground_state": {"method": "r²SCAN+rVV10", "program": "our DFT code", "energy_above_hull_meV_per_atom": 0, "magnetic_order": "none"}, "notes_on_the_results": {"notes": ["Aligned by the mean electrostatic potential, HSE06's valence-band top lies 0.24 eV below r²SCAN+rVV10's, and its conduction-band bottom 0.19 eV above r²SCAN+rVV10's, whose gap is 0.71 eV with the supercell's settings. Unless it is said below, a deep level stays put while those edges move, so its depth changes by that edge's shift.", "At a charge of −1, it has 1 P at 1.94 Å, where P had 1 P at 2.26 Å. At a charge of 0, with one unpaired electron and 59% of the atoms' spin on one C, it has 1 P at 1.84 Å, where P had 1 P at 2.26 Å. At a charge of +1, with two unpaired electrons and 55% of the atoms' spin on one C, it has 1 P at 1.76 Å, where P had 1 P at 2.26 Å.", "At a charge of −1 the defect can capture a hole from the valence-band top, which frees 0.97 eV. The atoms then move, by 2.2 amu^½ Å in mass-weighted distance, and give 0.35 eV to phonons, so the emission peaks at 0.62 eV. Of that relaxation, 0.10 eV is the correction for the cell's size, mostly for the ions' polarisation beyond it. The motion and its forces are only those within the cell. By the forces that set off that motion, the phonons' mean energy is 35 meV, and so the Huang–Rhys factor is 10. That makes the band 0.26 eV wide at half its height in the cold, and 0.34 eV at 300 K. The two states' parabolas cross 0.27 eV up, which is the classical barrier to capture without light. Any error in HSE06's gap passes into these energies. Stiff modes rule the phonons' mean energy, so the Huang–Rhys factor is a lower bound. In our tests in GaN, this method's emission peaks were 0.15 to 0.9 eV too low.", "Not every starting structure settled in the search for a distortion that traps a hole at a charge of −1, so a lower state at a charge of 0 may have been missed.", "These further numbers aren't settled. At a charge of 0 the search for a trapped hole found one that is bound by 0.88 eV, but its level reached the gap's other edge, where this method can't follow it. The distortion that traps the hole costs 0.23 eV, so that its light would peak at 0.03 eV.", "These numbers aren't settled, and are only for information. With the Fermi level at the valence-band top, the formation energy came out at 3.55 eV at a charge of +3.", "The level (0/−1) lies inside r²SCAN's own conduction band, and would leave the gap if it moved with that edge to HSE06's. By this method, the last electron at a charge of −1 is bound hardly more deeply, if at all, than one that traps itself in the perfect crystal, which gains at least 0.39 eV with its self-interaction avoided. So it may belong or pass to the host, and that charge may not be stable. Each charge's spin was chosen at a k-point that splits degenerate levels, and in PBEsol unless another came close there, so a higher one may be the true one. Only the nearest neighbours are listed, so longer bonds may be left out.", "The remaining notes are on the crystal's structure and ground state.", "At its size, the gap in r²SCAN+rVV10 is typically 20 to 40% too narrow, by our tests, and can be under half the real one."]}, "run_times": {"this_property": ["Our DFT code, r²SCAN single point, 2 runs (12 atoms): 8 s (36 k-points) and 18 s (175 k-points) on 4 vCPUs (AMD EPYC).", "Our DFT code, r²SCAN single point with band energies (12 atoms, 96 k-points, bands at 65 k-points): 12 s on 16 vCPUs (AMD EPYC).", "Our DFT code, r²SCAN single point with band energies, 2 runs (12 atoms, 96 k-points): 12 s (bands at 6 k-points) and 19 s (bands at 22 k-points) on 4 vCPUs (AMD EPYC).", "Our DFT code, HSE06 single point with band energies (12 atoms, 80 k-points, bands at 6 k-points): 1.9 min on 16 vCPUs (Intel Xeon).", "Our DFT code, r²SCAN single point with band energies (12 atoms, 80 k-points, bands at 4 k-points): 12 s on 4 vCPUs (Intel Xeon).", "Our DFT code, r²SCAN DFPT Γ-point phonons, permittivity and Born charges with their ground state (12 atoms, 96 k-points, further k-points of its own for the field's response): 1.7 min on 16 vCPUs (Intel Xeon).", "pydefect, finite-size charge corrections, 37 runs: 2 s each on 4 vCPUs (AMD EPYC), summing to 74 s.", "Its runs, timed or not, include those on the perfect crystal, and any on an element, but not those behind its hull of competing phases."]}}